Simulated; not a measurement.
{"material": "amorphous SiO₂/largely crystalline HfO₂ with an oxide layer of 50% La and 50% Sm", "family": "dipole layers between amorphous silica and largely crystalline hafnia", "design": {"dopant": "La", "codopant": "Sm", "share": 50}, "added_cations_1e14_per_cm2": {"La": 3.63, "Sm": 3.63}, "method": "Learned potentials made this structure. NEP89 quenched the two films, and PET-MAD relaxed them, and then, with every mass set to 25 u, melted the middle of the stack at 5000 K, held it at 3200 K for 4.5 ps, cooled it to 1400 K in 9 ps and then to 100 K, and relaxed it. r²SCAN in our DFT code at 500 eV (PAW, Γ point, dipole correction) then relaxed it for up to 12 steps, towards 0.12 eV/Å. Atoms tagged 0 stayed where the potentials put them, and those tagged 2 moved as one body. The undoped stacks' and crystalline oxides' values were calculated beforehand in our DFT code, with the same PAW files. A threshold shift is the vacuum step of a blank, which is the same stack with a layer of HfO₂, less this stack's. The learned potential is poor for open 4f shells, so it melted Y in place of Sm, and only the DFT relaxation tells the two apart. There Sm is trivalent, with its 4f electrons held in the core, so their levels are left out of the gap.", "check_against_measurements": "This method missed its check: for six elements, differences between mean shifts were 0.32 V off, where 0.25 was allowed and predicting no change gives 0.44. That supports a large change's direction, and not its size. The other quantities are unchecked. No measured shift was compared for Sm.", "limits": "There is no silicon channel, gate metal or fixed charge, and the layer was put at the interface by hand. The potentials have no explicit long-range electrostatics. PET-MAD's energies favour large dipoles more than r²SCAN's do, so it probably exaggerates differences between layers. The slab's free faces can set its gap. The melt's height is fixed by an assumed volume for each oxide, which the added thickness mostly repeats.", "note": "This is one small glass. Its step scatters from glass to glass by 0.6 to 1.2 V, depending on the layer, so only the mean of many is a prediction. A state's shares are as our DFT code divides it among the atoms, and another division would give other shares.", "caution": "Some of these results are doubtful; see the notes after them.", "zero_of_the_shifts": "The blank only adds HfO₂ to HfO₂, which should shift nothing, yet its vacuum step lies 0.26 ± 0.05 V from that of the stack with no layer, for an unknown cause. So the zero of these shifts is unsure by about that much, and those from the blank were mostly more negative than the measured ones.", "threshold_shift_of_all_cells_V": {"mean": -0.546, "standard_error": 0.072, "cells": 128, "mean_from_the_stack_with_no_layer": -0.282}, "r2SCAN": {"vacuum_step_hafnia_less_silica_eV": -1.435, "slab_gap_eV": 4.135, "highest_filled_state_shares": {"O": 0.95, "Si": 0.03, "Hf": 0.01, "Sm": 0.0, "La": 0.02}, "lowest_empty_state_shares": {"O": 0.4, "Si": 0.0, "Hf": 0.6, "Sm": 0.0, "La": 0.0}, "threshold_shift_V": 0.344, "largest_force_left_eV_per_angstrom": 0.118, "dopants": {"La": {"effective_coordination_number": 5.73, "oxygen_bond_angstrom": 2.435, "share_of_its_oxygens_on_Si": 0.36, "share_of_its_oxygens_on_Hf": 0.64}, "Sm": {"effective_coordination_number": 5.97, "oxygen_bond_angstrom": 2.379, "share_of_its_oxygens_on_Si": 0.45, "share_of_its_oxygens_on_Hf": 0.68}}, "Si_O_Si_bridges": 42, "oxygens_on_one_Si": 12, "O_O_bonds": 0}, "structure_from_the_learned_potentials": {"cell_angstrom": [10.5, 10.5, 30.0], "elements": "O O O Si O O Si Si O O O O O O Si O O Si Si O O O Si O O Si Si Si Si O O O Si Si O O O O O O O O O Si O Si O O O O O O Si Si Si O Si O Si O Si O O Si O Si Si O O O O O O O Hf Hf O O O Hf O O O Hf O Hf Hf O O O O Hf O Hf O O Hf O Hf O Hf O O Hf O Hf O O O O O O Hf O O O O Hf Hf Hf O O O O O Hf O Hf O O O Hf Hf Hf O O Hf O Hf O O O O O O O Sm O O La O Sm La La O La O Sm O O O Sm O O", "tags": "01010100010011000111100111110000001010000111001100110011100000001111001121211112211112222111111121111222212212222111221122211112121121122122112111111111111111111111", "positions_angstrom": [[1.491, 1.993, 8.996], [1.873, 4.196, 10.449], [9.067, 2.102, 5.49], [5.344, 7.361, 13.883], [9.126, 8.83, 7.648], [2.748, 5.805, 12.328], [10.117, 4.784, 8.372], [3.852, 3.66, 6.659], [1.049, 8.034, 7.714], [5.477, 8.303, 10.215], [8.272, 7.332, 5.647], [5.706, 0.946, 8.217], [7.51, 2.3, 9.624], [0.288, 10.207, 9.028], [5.2, 6.271, 7.273], [8.322, 10.027, 5.452], [3.523, 3.583, 8.219], [0.66, 0.967, 9.925], [1.514, 4.774, 11.958], [0.185, 5.625, 11.961], [9.263, 7.64, 12.663], [2.605, 4.09, 5.746], [10.39, 8.672, 8.65], [1.776, 0.54, 11.087], [9.374, 3.831, 14.372], [8.775, 2.946, 10.417], [5.863, 9.703, 10.932], [0.448, 3.385, 14.526], [1.323, 4.971, 6.121], [8.034, 4.657, 5.844], [4.728, 7.453, 6.268], [4.507, 6.543, 8.721], [7.152, 0.854, 8.968], [3.943, 8.838, 6.563], [2.942, 7.75, 10.467], [4.949, 4.838, 6.569], [9.533, 4.373, 9.855], [9.481, 3.463, 7.668], [6.614, 1.457, 5.771], [8.233, 0.871, 7.749], [0.058, 4.29, 5.382], [7.15, 10.203, 10.067], [3.437, 0.846, 12.891], [4.114, 7.949, 9.385], [1.112, 4.947, 7.749], [1.286, 8.006, 6.102], [9.924, 1.787, 10.531], [3.616, 2.39, 10.562], [4.82, 10.1, 6.137], [6.773, 6.34, 7.534], [8.174, 3.363, 11.821], [10.25, 8.028, 10.168], [9.26, 3.594, 6.05], [5.319, 1.043, 6.626], [2.614, 3.106, 9.488], [1.45, 8.203, 12.454], [3.353, 0.984, 11.282], [9.29, 6.03, 7.732], [9.034, 8.709, 6.023], [0.013, 8.662, 5.374], [8.076, 6.075, 6.651], [2.578, 8.879, 5.713], [1.52, 6.485, 5.624], [8.101, 0.973, 6.126], [6.767, 6.996, 13.217], [2.834, 7.387, 12.043], [10.38, 8.416, 11.788], [10.134, 9.939, 12.269], [3.565, 8.89, 8.142], [4.25, 2.17, 6.23], [4.471, 0.008, 10.67], [6.261, 9.887, 12.488], [6.899, 5.417, 23.92], [0.336, 5.748, 18.217], [4.187, 5.654, 24.02], [3.571, 5.137, 20.466], [4.722, 6.163, 14.726], [3.295, 9.491, 21.928], [9.86, 3.674, 19.639], [4.304, 1.751, 24.059], [8.211, 0.302, 24.062], [2.448, 6.772, 21.02], [6.118, 5.079, 17.27], [4.327, 9.877, 20.232], [7.364, 8.718, 18.532], [6.969, 7.344, 23.234], [1.405, 3.61, 22.451], [5.266, 7.367, 24.453], [10.485, 3.534, 24.039], [0.906, 1.833, 18.736], [2.199, 7.471, 16.813], [2.891, 1.512, 18.394], [0.374, 10.384, 20.713], [6.91, 7.086, 17.409], [8.409, 1.379, 21.662], [9.596, 2.758, 16.981], [9.562, 9.125, 23.855], [2.176, 3.848, 20.64], [3.508, 9.028, 16.956], [6.835, 2.324, 18.061], [9.909, 1.616, 20.179], [8.028, 8.102, 24.626], [8.314, 6.227, 22.089], [9.178, 5.154, 23.614], [5.694, 2.001, 22.626], [6.882, 0.236, 18.264], [2.718, 2.161, 22.978], [4.898, 5.441, 22.205], [3.235, 0.984, 20.292], [2.333, 5.067, 23.457], [2.982, 0.043, 24.219], [8.486, 9.058, 22.145], [6.389, 3.923, 22.472], [7.841, 0.337, 16.445], [10.475, 7.17, 20.47], [3.3, 9.767, 15.055], [10.261, 6.814, 24.1], [4.177, 8.981, 23.689], [4.908, 10.47, 14.04], [0.602, 3.752, 17.779], [4.635, 3.702, 24.534], [5.495, 0.062, 24.18], [8.022, 3.341, 23.518], [7.534, 4.113, 20.846], [10.361, 9.22, 15.134], [9.293, 5.484, 20.318], [2.702, 3.31, 17.595], [9.389, 1.846, 23.396], [7.863, 5.962, 18.951], [0.21, 0.396, 24.007], [3.104, 8.717, 19.08], [6.706, 4.077, 18.936], [6.831, 0.161, 22.554], [1.614, 7.289, 19.086], [5.052, 3.924, 19.906], [2.88, 7.394, 23.915], [1.691, 0.265, 22.486], [5.03, 7.678, 17.195], [1.297, 6.872, 22.708], [5.802, 8.815, 22.286], [0.384, 1.968, 21.96], [0.032, 5.112, 22.036], [0.839, 8.841, 22.822], [6.229, 0.099, 20.39], [1.046, 4.349, 15.758], [2.177, 0.121, 17.238], [1.277, 10.425, 13.659], [5.76, 1.453, 14.873], [4.133, 7.955, 12.863], [10.283, 0.381, 16.895], [3.138, 5.895, 18.732], [8.057, 8.75, 14.069], [3.696, 5.391, 16.524], [7.581, 2.578, 15.71], [5.808, 8.719, 14.758], [8.575, 5.353, 12.67], [8.821, 0.443, 18.998], [9.273, 8.968, 20.025], [4.733, 0.087, 18.112], [8.242, 7.315, 15.927], [0.078, 8.532, 18.151], [10.487, 7.344, 16.346], [1.379, 3.649, 13.158], [0.58, 1.743, 14.768]]}, "structure_after_r2SCAN": {"cell_angstrom": [10.5, 10.5, 30.0], "elements": "O O O Si O O Si Si O O O O O O Si O O Si Si O O O Si O O Si Si Si Si O O O Si Si O O O O O O O O O Si O Si O O O O O O Si Si Si O Si O Si O Si O O Si O Si Si O O O O O O O Hf Hf O O O Hf O O O Hf O Hf Hf O O O O Hf O Hf O O Hf O Hf O Hf O O Hf O Hf O O O O O O Hf O O O O Hf Hf Hf O O O O O Hf O Hf O O O Hf Hf Hf O O Hf O Hf O O O O O O O Sm O O La O Sm La La O La O Sm O O O Sm O O", "tags": "01010100010011000111100111110000001010000111001100110011100000001111001121211112211112222111111121111222212212222111221122211112121121122122112111111111111111111111", "positions_angstrom": [[1.491, 1.993, 8.996], [1.83, 4.264, 10.342], [9.067, 2.102, 5.49], [5.32, 7.379, 13.715], [9.126, 8.83, 7.648], [2.726, 5.83, 12.254], [10.117, 4.784, 8.372], [3.852, 3.66, 6.659], [1.049, 8.034, 7.714], [5.449, 8.32, 10.208], [8.272, 7.332, 5.647], [5.706, 0.946, 8.217], [7.491, 2.297, 9.633], [0.314, 10.198, 9.016], [5.2, 6.271, 7.273], [8.322, 10.027, 5.452], [3.523, 3.583, 8.219], [0.67, 0.953, 9.92], [1.47, 4.849, 11.839], [0.172, 5.738, 11.818], [9.292, 7.657, 12.674], [2.605, 4.09, 5.746], [10.39, 8.672, 8.65], [1.82, 0.554, 11.06], [9.331, 4.098, 14.196], [8.767, 2.91, 10.436], [5.852, 9.724, 10.902], [0.353, 3.51, 14.352], [1.323, 4.971, 6.121], [8.034, 4.657, 5.844], [4.728, 7.453, 6.268], [4.507, 6.543, 8.721], [7.152, 0.854, 8.968], [3.943, 8.838, 6.563], [2.887, 7.758, 10.397], [4.949, 4.838, 6.569], [9.481, 4.362, 9.855], [9.481, 3.463, 7.668], [6.614, 1.457, 5.771], [8.233, 0.871, 7.749], [0.058, 4.29, 5.382], [7.158, 10.184, 10.043], [3.494, 0.973, 12.834], [4.1, 7.949, 9.371], [1.112, 4.947, 7.749], [1.286, 8.006, 6.102], [9.928, 1.774, 10.509], [3.602, 2.468, 10.549], [4.82, 10.1, 6.137], [6.773, 6.34, 7.534], [8.19, 3.29, 11.859], [10.211, 7.985, 10.125], [9.26, 3.594, 6.05], [5.319, 1.043, 6.626], [2.588, 3.133, 9.46], [1.43, 8.215, 12.393], [3.389, 1.046, 11.236], [9.29, 6.03, 7.732], [9.034, 8.709, 6.023], [0.013, 8.662, 5.374], [8.076, 6.075, 6.651], [2.578, 8.879, 5.713], [1.52, 6.485, 5.624], [8.101, 0.973, 6.126], [6.719, 7.105, 12.984], [2.8, 7.412, 11.973], [10.368, 8.399, 11.736], [10.114, 9.952, 12.074], [3.565, 8.89, 8.142], [4.25, 2.17, 6.23], [4.489, 0.065, 10.608], [6.238, 9.953, 12.454], [6.803, 5.309, 23.573], [0.131, 5.622, 18.063], [4.09, 5.546, 23.673], [3.456, 5.041, 20.116], [4.72, 6.122, 14.471], [3.218, 9.414, 21.579], [9.757, 3.524, 19.359], [4.207, 1.643, 23.712], [8.114, 0.194, 23.715], [2.413, 6.691, 20.702], [6.245, 4.864, 16.801], [4.278, 9.767, 19.893], [7.232, 8.634, 18.091], [6.872, 7.236, 22.887], [1.308, 3.502, 22.104], [5.169, 7.259, 24.106], [10.388, 3.426, 23.692], [0.842, 1.728, 18.434], [2.164, 7.332, 16.483], [2.811, 1.372, 18.034], [0.279, 10.264, 20.354], [6.833, 6.928, 17.068], [8.311, 1.263, 21.322], [9.524, 2.774, 16.716], [9.465, 9.016, 23.508], [2.066, 3.751, 20.288], [3.474, 8.851, 16.667], [6.808, 2.203, 17.727], [9.803, 1.475, 19.854], [7.931, 7.994, 24.28], [8.218, 6.119, 21.742], [9.081, 5.046, 23.267], [5.598, 1.893, 22.28], [6.797, 0.138, 17.818], [2.621, 2.052, 22.631], [4.801, 5.333, 21.858], [3.221, 0.892, 19.922], [2.236, 4.958, 23.11], [2.885, -0.065, 23.872], [8.39, 8.95, 21.798], [6.292, 3.814, 22.125], [7.818, 0.192, 16.002], [10.439, 7.071, 20.229], [3.228, 9.725, 14.827], [10.164, 6.706, 23.753], [4.08, 8.873, 23.342], [4.874, 10.494, 13.976], [0.548, 3.664, 17.556], [4.538, 3.593, 24.187], [5.398, -0.046, 23.833], [7.926, 3.233, 23.171], [7.4, 3.994, 20.5], [10.331, 9.186, 14.909], [9.262, 5.377, 19.947], [2.625, 3.153, 17.214], [9.292, 1.738, 23.049], [7.751, 5.914, 18.67], [0.113, 0.288, 23.66], [3.027, 8.603, 18.759], [6.667, 3.964, 18.577], [6.734, 0.053, 22.207], [1.502, 7.212, 18.787], [4.922, 3.925, 19.359], [2.784, 7.286, 23.568], [1.594, 0.156, 22.139], [4.903, 7.387, 17.013], [1.2, 6.764, 22.361], [5.705, 8.707, 21.939], [0.291, 1.856, 21.618], [-0.073, 4.985, 21.687], [0.742, 8.732, 22.476], [6.181, -0.038, 20.019], [0.986, 4.476, 15.571], [2.082, -0.057, 16.944], [1.284, 10.515, 13.524], [5.65, 1.486, 14.848], [4.103, 8.013, 12.74], [10.223, 0.237, 16.66], [2.882, 5.721, 18.389], [8.044, 8.936, 14.026], [3.672, 5.237, 16.241], [7.582, 2.649, 15.405], [5.7, 8.686, 14.713], [8.471, 5.473, 12.345], [8.711, 0.35, 18.617], [9.064, 8.791, 19.639], [4.671, -0.068, 17.742], [8.173, 7.236, 15.643], [0.003, 8.363, 17.807], [10.464, 7.077, 15.904], [1.305, 3.702, 12.995], [0.433, 1.87, 14.58]]}, "notes_on_the_results": {"known_limit": "Where our DFT code holds a lanthanide's 4f shell in the core, it uses pslibrary's PAW files with an added f projector. That projector was set by agreement with VASP, so a repeat in VASP isn't wholly independent. "}, "run_times": ["melt and quench of 2 cells with the learned potential PET-MAD, 64 runs (164 atoms): 2,513 to 6,662 s each on 4 vCPUs (AMD EPYC, Intel Xeon).", "r²SCAN relaxation in our DFT code, 128 runs (164 atoms): 166 to 1,082 s each on 16 vCPUs (AMD EPYC, Intel Xeon).", "HSE06 single point in our DFT code, 4 runs (164 atoms): 564 to 1,004 s each on 16 vCPUs (AMD EPYC, Intel Xeon)."]}